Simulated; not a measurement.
{"material": "amorphous SiO₂/largely crystalline HfO₂ with an oxide layer of 75% Ce and 25% Ac", "family": "dipole layers between amorphous silica and largely crystalline hafnia", "design": {"dopant": "Ac", "codopant": "Ce", "share": 75}, "added_cations_1e14_per_cm2": {"Ac": 1.81, "Ce": 5.44}, "method": "Learned potentials made this structure. NEP89 quenched the two films, and PET-MAD relaxed them, and then, with every mass set to 25 u, melted the middle of the stack at 5000 K, held it at 3200 K for 4.5 ps, cooled it to 1400 K in 9 ps and then to 100 K, and relaxed it. r²SCAN at 500 eV (PAW, Γ point, dipole correction) then relaxed it for up to 12 steps, towards 0.12 eV/Å. Atoms tagged 0 stayed where the potentials put them, and those tagged 2 moved as one body. The undoped stacks' and crystalline oxides' values were calculated beforehand in the DFT code, with the same PAW files. A threshold shift is the vacuum step of a blank, which is the same stack with a layer of HfO₂, less this stack's.", "check_against_measurements": "This method missed its check: for six elements, differences between mean shifts were 0.32 V off, where 0.25 was allowed and predicting no change gives 0.44. That supports a large change's direction, and not its size. The other quantities are unchecked. No measured shift was compared for Ac. No measured shift was compared for Ce.", "limits": "There is no silicon channel, gate metal or fixed charge, and the layer was put at the interface by hand. The potentials have no explicit long-range electrostatics. PET-MAD's energies favour large dipoles more than r²SCAN's do, so it probably exaggerates differences between layers. The slab's free faces can set its gap. The melt's height is fixed by an assumed volume for each oxide, which the added thickness mostly repeats.", "note": "This is one small glass. Its step scatters from glass to glass by 0.6 to 1.2 V, depending on the layer, so only the mean of many is a prediction. A state's shares are as the DFT code divides it among the atoms, and another division would give other shares.", "zero_of_the_shifts": "The blank only adds HfO₂ to HfO₂, which should shift nothing, yet its vacuum step lies 0.26 ± 0.05 V from that of the stack with no layer, for an unknown cause. So the zero of these shifts is unsure by about that much, and those from the blank were mostly more negative than the measured ones.", "threshold_shift_of_all_cells_V": {"mean": -0.595, "standard_error": 0.069, "cells": 121, "mean_from_the_stack_with_no_layer": -0.328}, "r2SCAN": {"vacuum_step_hafnia_less_silica_eV": -0.576, "slab_gap_eV": 0.895, "highest_filled_state_shares": {"O": 0.94, "Si": 0.01, "Hf": 0.03, "Ce": 0.01, "Ac": 0.02}, "lowest_empty_state_shares": {"O": 0.03, "Si": 0.0, "Hf": 0.0, "Ce": 0.97, "Ac": 0.0}, "threshold_shift_V": -0.192, "largest_force_left_eV_per_angstrom": 0.056, "dopants": {"Ac": {"effective_coordination_number": 6.28, "oxygen_bond_angstrom": 2.575, "share_of_its_oxygens_on_Si": 0.14, "share_of_its_oxygens_on_Hf": 0.71}, "Ce": {"effective_coordination_number": 4.33, "oxygen_bond_angstrom": 2.188, "share_of_its_oxygens_on_Si": 0.6, "share_of_its_oxygens_on_Hf": 0.32}}, "Si_O_Si_bridges": 40, "oxygens_on_one_Si": 16, "O_O_bonds": 0}, "structure_from_the_learned_potentials": {"cell_angstrom": [10.5, 10.5, 30.0], "elements": "O Si Si O O Si Si O O Si O O O O O O Si Si O O O O O Si O O O O O Si O O Si Si Si O O O O O Si O Si O O Si O Si O O O O O O Si Si Si O Si O Si O O O O O Si Si Si O O O O O Hf O O O O O Hf O Hf O Hf O O O O Hf O O O O O Hf O Hf Hf O Hf O O Hf Hf O O O O Hf O O Hf O O Hf Hf O Hf Hf O Hf Hf O O O Hf O O O O Hf O Hf O O Hf Hf O O O O O O O O O O Ce Ce Ac Ac O Ce O O O O Ce Ce O O O O O O Ce", "tags": "10001001011011011111001100001111101001110010110010011001110010110010011122221221212122121122222112222121121211221221121211111121211221122211111111111111111111111111111", "positions_angstrom": [[3.058, 3.925, 10.536], [0.858, 0.258, 6.764], [0.683, 7.931, 6.416], [0.767, 7.976, 8.046], [3.263, 1.066, 14.376], [5.648, 7.048, 6.671], [1.409, 3.101, 6.829], [4.546, 7.328, 16.092], [6.904, 7.275, 5.619], [0.287, 2.853, 14.184], [9.369, 7.224, 11.496], [8.52, 2.298, 8.292], [0.478, 1.328, 13.721], [1.788, 9.096, 18.626], [2.857, 6.079, 8.136], [1.668, 1.733, 10.761], [2.943, 5.34, 11.227], [7.583, 9.305, 13.635], [0.154, 8.202, 14.996], [2.5, 8.767, 16.324], [10.346, 3.455, 6.571], [1.143, 9.414, 5.882], [1.594, 3.622, 13.468], [9.887, 8.732, 11.704], [4.306, 6.373, 6.015], [8.108, 4.556, 7.07], [7.948, 8.412, 7.703], [8.141, 2.042, 5.819], [8.824, 9.56, 12.58], [7.586, 2.554, 9.653], [7.019, 2.766, 13.217], [1.585, 6.02, 10.543], [3.721, 8.471, 15.287], [8.178, 8.204, 6.082], [4.858, 1.317, 10.568], [1.36, 10.481, 8.287], [1.685, 6.778, 5.888], [3.936, 1.907, 9.346], [6.45, 9.283, 9.695], [0.829, 8.726, 12.492], [8.206, 0.493, 6.372], [6.148, 6.028, 7.819], [8.242, 3.43, 12.42], [6.993, 0.261, 7.467], [0.974, 6.248, 13.633], [1.218, 7.863, 13.84], [1.627, 2.932, 8.416], [8.802, 3.104, 6.895], [10.26, 9.388, 10.24], [5.395, 8.51, 7.4], [6.852, 3.969, 9.321], [8.529, 2.685, 10.978], [2.288, 8.48, 9.768], [9.749, 0.4, 6.886], [2.838, 5.842, 6.542], [2.525, 2.615, 9.723], [8.12, 6.289, 11.035], [6.729, 7.048, 11.312], [6.639, 9.308, 8.135], [1.596, 1.596, 6.196], [2.126, 5.089, 13.975], [2.412, 4.269, 6.256], [4.245, 10.306, 10.822], [6.403, 1.514, 10.07], [9.667, 7.594, 5.893], [8.064, 9.692, 5.377], [2.534, 6.889, 9.515], [0.899, 9.18, 9.137], [7.376, 5.182, 8.387], [8.324, 6.0, 9.433], [8.073, 5.009, 12.019], [3.894, 6.515, 10.462], [4.69, 6.523, 22.811], [4.359, 8.272, 24.622], [3.211, 10.023, 24.196], [7.168, 4.773, 24.576], [8.569, 8.472, 21.101], [9.612, 8.276, 24.619], [7.211, 10.026, 22.617], [1.637, 3.124, 19.225], [0.547, 1.273, 23.09], [4.75, 6.264, 18.376], [5.804, 4.772, 23.098], [3.267, 5.071, 20.604], [3.214, 3.022, 24.194], [1.916, 4.778, 24.572], [2.863, 8.191, 13.899], [7.217, 6.517, 22.615], [9.965, 6.462, 19.427], [8.262, 10.272, 20.393], [4.687, 3.023, 22.803], [4.685, 10.025, 22.812], [9.938, 6.526, 22.806], [1.915, 1.273, 24.562], [9.612, 4.778, 24.623], [5.008, 10.024, 20.065], [6.886, 9.985, 19.001], [8.467, 6.523, 24.199], [5.802, 1.275, 23.101], [9.61, 1.269, 24.618], [8.465, 3.024, 24.204], [5.59, 8.303, 20.976], [1.962, 3.027, 22.61], [3.118, 3.095, 20.477], [1.274, 4.264, 17.231], [7.217, 3.023, 22.618], [10.097, 5.784, 16.745], [9.938, 3.027, 22.814], [5.975, 1.129, 20.939], [3.268, 7.652, 17.954], [9.931, 10.023, 22.801], [7.17, 8.272, 24.568], [8.54, 5.197, 18.209], [1.962, 10.02, 22.609], [1.966, 6.522, 22.61], [6.782, 3.067, 20.245], [4.992, 6.405, 20.301], [4.356, 1.277, 24.622], [10.161, 3.087, 20.188], [3.214, 6.522, 24.197], [4.752, 2.945, 19.408], [1.517, 6.397, 20.277], [8.525, 6.59, 20.816], [1.933, 6.067, 18.25], [5.889, 4.741, 21.06], [0.619, 1.359, 21.004], [0.552, 4.777, 23.095], [9.477, 3.52, 13.481], [1.918, 8.275, 24.566], [8.499, 1.828, 20.311], [3.206, 0.52, 20.122], [8.465, 10.022, 24.198], [7.168, 1.277, 24.577], [1.353, 10.032, 20.361], [0.834, 8.2, 21.048], [4.358, 4.769, 24.617], [0.551, 8.276, 23.091], [5.8, 8.274, 23.098], [2.964, 3.207, 17.062], [7.184, 6.483, 19.38], [8.52, 4.406, 20.429], [0.666, 0.4, 16.702], [4.563, 9.37, 18.165], [4.78, 9.698, 15.304], [0.367, 3.244, 15.727], [4.5, 1.904, 12.053], [6.216, 9.655, 12.79], [7.584, 7.79, 14.214], [6.532, 8.91, 16.814], [5.226, 8.462, 11.199], [3.052, 0.89, 16.868], [5.145, 4.29, 16.983], [2.5, 5.218, 15.507], [8.97, 6.407, 15.171], [7.458, 10.305, 14.917], [3.25, 5.413, 12.798], [3.278, 7.596, 20.043], [9.973, 10.082, 19.357], [0.059, 9.165, 17.208], [5.706, 1.263, 14.095], [7.084, 3.714, 18.369], [7.505, 5.511, 16.405], [0.599, 4.728, 21.06], [8.416, 8.199, 16.865], [5.351, 2.069, 15.896], [9.963, 3.727, 18.289], [2.302, 0.979, 12.641]]}, "structure_after_r2SCAN": {"cell_angstrom": [10.5, 10.5, 30.0], "elements": "O Si Si O O Si Si O O Si O O O O O O Si Si O O O O O Si O O O O O Si O O Si Si Si O O O O O Si O Si O O Si O Si O O O O O O Si Si Si O Si O Si O O O O O Si Si Si O O O O O Hf O O O O O Hf O Hf O Hf O O O O Hf O O O O O Hf O Hf Hf O Hf O O Hf Hf O O O O Hf O O Hf O O Hf Hf O Hf Hf O Hf Hf O O O Hf O O O O Hf O Hf O O Hf Hf O O O O O O O O O O Ce Ce Ac Ac O Ce O O O O Ce Ce O O O O O O Ce", "tags": "10001001011011011111001100001111101001110010110010011001110010110010011122221221212122121122222112222121121211221221121211111121211221122211111111111111111111111111111", "positions_angstrom": [[3.255, 3.915, 10.361], [0.858, 0.258, 6.764], [0.683, 7.931, 6.416], [0.767, 7.976, 8.046], [3.515, 1.092, 14.303], [5.648, 7.048, 6.671], [1.409, 3.101, 6.829], [4.851, 7.273, 15.838], [6.904, 7.275, 5.619], [0.456, 2.851, 14.058], [9.473, 7.265, 11.453], [8.52, 2.298, 8.292], [0.666, 1.32, 13.619], [2.273, 9.049, 18.456], [2.857, 6.079, 8.136], [1.775, 1.755, 10.769], [3.114, 5.294, 11.112], [7.762, 9.335, 13.593], [0.456, 8.246, 14.846], [2.818, 8.701, 16.164], [10.346, 3.455, 6.571], [1.143, 9.414, 5.882], [1.684, 3.666, 13.268], [10.016, 8.764, 11.667], [4.306, 6.373, 6.015], [8.108, 4.556, 7.07], [7.948, 8.412, 7.703], [8.141, 2.042, 5.819], [9.024, 9.603, 12.592], [7.602, 2.557, 9.648], [7.049, 2.927, 13.202], [1.7, 5.96, 10.536], [4.005, 8.445, 15.101], [8.178, 8.204, 6.082], [4.9, 1.274, 10.496], [1.36, 10.481, 8.287], [1.685, 6.778, 5.888], [3.961, 1.794, 9.256], [6.456, 9.26, 9.695], [1.014, 8.759, 12.341], [8.206, 0.493, 6.372], [6.148, 6.028, 7.819], [8.326, 3.466, 12.403], [6.993, 0.261, 7.467], [1.186, 6.299, 13.41], [1.475, 7.894, 13.663], [1.627, 2.932, 8.416], [8.802, 3.104, 6.895], [10.251, 9.447, 10.203], [5.395, 8.51, 7.4], [6.852, 3.969, 9.321], [8.543, 2.69, 10.968], [2.276, 8.475, 9.778], [9.749, 0.4, 6.886], [2.838, 5.842, 6.542], [2.596, 2.586, 9.67], [8.227, 6.31, 11.013], [6.818, 7.025, 11.329], [6.639, 9.308, 8.135], [1.596, 1.596, 6.196], [2.275, 5.094, 13.788], [2.412, 4.269, 6.256], [4.295, 10.268, 10.847], [6.444, 1.476, 10.014], [9.667, 7.594, 5.893], [8.064, 9.692, 5.377], [2.568, 6.899, 9.508], [0.899, 9.18, 9.137], [7.376, 5.182, 8.387], [8.355, 6.0, 9.41], [8.278, 5.05, 12.01], [3.985, 6.554, 10.378], [5.253, 6.404, 22.62], [4.923, 8.153, 24.431], [3.775, 9.904, 24.005], [7.732, 4.654, 24.385], [9.107, 8.39, 20.905], [10.176, 8.157, 24.428], [7.775, 9.907, 22.426], [2.185, 2.927, 18.98], [1.111, 1.154, 22.899], [5.268, 6.242, 18.137], [6.368, 4.653, 22.907], [3.801, 4.986, 20.355], [3.778, 2.903, 24.003], [2.48, 4.659, 24.381], [3.122, 8.229, 13.688], [7.781, 6.398, 22.424], [10.49, 6.351, 19.289], [8.696, 10.183, 20.23], [5.251, 2.904, 22.612], [5.249, 9.907, 22.621], [10.502, 6.407, 22.616], [2.478, 1.154, 24.371], [10.176, 4.659, 24.432], [5.505, 9.896, 19.887], [7.369, 9.862, 18.773], [9.031, 6.404, 24.008], [6.366, 1.156, 22.91], [10.174, 1.15, 24.427], [9.029, 2.905, 24.014], [6.123, 8.191, 20.781], [2.525, 2.908, 22.419], [3.598, 3.012, 20.304], [1.716, 4.254, 16.991], [7.781, 2.904, 22.427], [10.469, 5.82, 16.588], [10.501, 2.908, 22.623], [6.562, 0.958, 20.732], [3.706, 7.569, 17.754], [10.495, 9.904, 22.61], [7.734, 8.154, 24.377], [9.026, 5.114, 18.059], [2.525, 9.901, 22.418], [2.53, 6.404, 22.419], [7.304, 2.961, 20.05], [5.516, 6.299, 20.074], [4.92, 1.158, 24.431], [10.689, 2.972, 19.981], [3.778, 6.403, 24.006], [5.24, 2.802, 19.245], [2.036, 6.289, 20.098], [9.042, 6.508, 20.653], [2.395, 6.008, 18.06], [6.416, 4.635, 20.86], [1.171, 1.27, 20.823], [1.116, 4.658, 22.904], [9.581, 3.446, 13.429], [2.482, 8.156, 24.376], [9.032, 1.722, 20.099], [3.724, 0.386, 19.927], [9.029, 9.903, 24.007], [7.732, 1.158, 24.386], [1.848, 9.927, 20.206], [1.365, 8.086, 20.863], [4.922, 4.65, 24.426], [1.115, 8.158, 22.9], [6.364, 8.155, 22.907], [3.407, 3.262, 16.759], [7.704, 6.381, 19.219], [9.052, 4.298, 20.242], [1.098, 0.437, 16.644], [5.039, 9.277, 17.963], [5.06, 9.663, 15.097], [0.619, 3.264, 15.578], [4.58, 1.917, 11.954], [6.435, 9.708, 12.697], [7.727, 7.838, 14.202], [6.899, 8.895, 16.622], [5.316, 8.443, 11.266], [3.479, 0.888, 16.948], [5.658, 4.208, 16.795], [2.63, 5.272, 15.309], [9.304, 6.449, 15.046], [7.665, 10.344, 14.862], [3.472, 5.347, 12.674], [3.796, 7.516, 19.835], [10.454, 9.998, 19.218], [0.477, 9.182, 17.105], [5.824, 1.257, 13.999], [7.599, 3.613, 18.182], [7.905, 5.528, 16.287], [1.189, 4.569, 20.857], [8.816, 8.227, 16.694], [5.704, 1.865, 15.902], [10.483, 3.688, 18.12], [2.47, 0.891, 12.592]]}, "run_times": ["melt and quench of 2 cells with the learned potential PET-MAD, 64 runs (167 atoms): 2,176 to 5,663 s each on 4 vCPUs (AMD EPYC, Intel Xeon).", "r²SCAN relaxation, 126 runs (167 atoms): 623 to 8,731 s each on 16 vCPUs (AMD EPYC, Intel Xeon).", "HSE06 single point, 4 runs (167 atoms): 1,169 to 1,828 s each on 16 vCPUs (AMD EPYC, Intel Xeon).", "r²SCAN relaxation, with no result as it passed its time limit: 21,604 s on 16 vCPUs (Intel Xeon)."]}